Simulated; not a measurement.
{"material": "amorphous SiO₂/largely crystalline HfO₂ with an oxide layer of 75% Ti and 25% In", "family": "dipole layers between amorphous silica and largely crystalline hafnia", "design": {"dopant": "In", "codopant": "Ti", "share": 75}, "added_cations_1e14_per_cm2": {"In": 1.81, "Ti": 5.44}, "method": "Learned potentials made this structure. NEP89 quenched the two films, and PET-MAD relaxed them, and then, with every mass set to 25 u, melted the middle of the stack at 5000 K, held it at 3200 K for 4.5 ps, cooled it to 1400 K in 9 ps and then to 100 K, and relaxed it. r²SCAN at 500 eV (PAW, Γ point, dipole correction) then relaxed it for up to 12 steps, towards 0.12 eV/Å. Atoms tagged 0 stayed where the potentials put them, and those tagged 2 moved as one body. The undoped stacks' and crystalline oxides' values were calculated beforehand in the DFT code, with the same PAW files. A threshold shift is the vacuum step of a blank, which is the same stack with a layer of HfO₂, less this stack's.", "check_against_measurements": "This method missed its check: for six elements, differences between mean shifts were 0.32 V off, where 0.25 was allowed and predicting no change gives 0.44. That supports a large change's direction, and not its size. The other quantities are unchecked. No measured shift was compared for In. Measured with Ti alone, in other stacks: about +0.25 V for 1 nm of its oxide (Maeng et al., Applied Physics Letters 96, 082905, 2010).", "limits": "There is no silicon channel, gate metal or fixed charge, and the layer was put at the interface by hand. The potentials have no explicit long-range electrostatics. PET-MAD's energies favour large dipoles more than r²SCAN's do, so it probably exaggerates differences between layers. The slab's free faces can set its gap. The melt's height is fixed by an assumed volume for each oxide, which the added thickness mostly repeats.", "note": "This is one small glass. Its step scatters from glass to glass by 0.6 to 1.2 V, depending on the layer, so only the mean of many is a prediction. A state's shares are as the DFT code divides it among the atoms, and another division would give other shares.", "zero_of_the_shifts": "The blank only adds HfO₂ to HfO₂, which should shift nothing, yet its vacuum step lies 0.26 ± 0.05 V from that of the stack with no layer, for an unknown cause. So the zero of these shifts is unsure by about that much, and those from the blank were mostly more negative than the measured ones. This layer's mean shift is negative from the blank and positive from the stack with no layer, so the calculation doesn't show which way it moves a threshold.", "threshold_shift_of_all_cells_V": {"mean": -0.133, "standard_error": 0.06, "cells": 127, "mean_from_the_stack_with_no_layer": 0.128}, "r2SCAN": {"vacuum_step_hafnia_less_silica_eV": -1.086, "slab_gap_eV": 3.191, "highest_filled_state_shares": {"O": 0.95, "Si": 0.0, "Hf": 0.05, "In": 0.0, "Ti": 0.0}, "lowest_empty_state_shares": {"O": 0.35, "Si": 0.01, "Hf": 0.02, "In": 0.22, "Ti": 0.4}, "threshold_shift_V": -0.204, "largest_force_left_eV_per_angstrom": 0.304, "dopants": {"In": {"effective_coordination_number": 4.28, "oxygen_bond_angstrom": 2.098, "share_of_its_oxygens_on_Si": 0.25, "share_of_its_oxygens_on_Hf": 0.38}, "Ti": {"effective_coordination_number": 3.82, "oxygen_bond_angstrom": 1.831, "share_of_its_oxygens_on_Si": 0.35, "share_of_its_oxygens_on_Hf": 0.57}}, "Si_O_Si_bridges": 42, "oxygens_on_one_Si": 12, "O_O_bonds": 0}, "structure_from_the_learned_potentials": {"cell_angstrom": [10.5, 10.5, 29.0], "elements": "O Si O Si O O O Si Si Si Si O O O O O O O Si O O O O O O O O Si Si O O O Si Si Si Si O O O O O Si O Si Si O O Si O O O Si Si Si O O Si O O O O O O O O O O Si Si O O Si O O O Hf Hf O O O O Hf Hf O O Hf O O O Hf Hf O Hf O O O O O O Hf Hf Hf O Hf Hf O O O O O O O O O Hf Hf Hf O O O O Hf Hf O O O Hf O O Hf O Hf Hf O Hf O O O O Hf O O O O O In O O Ti O O O Ti Ti In Ti O Ti O O O O O O O O Ti", "tags": "00011100100010000111001100100010110000110000111000011111110011111011111012211122112222122111112111222211121111111112222122222211112121212212222211111111111111111111111", "positions_angstrom": [[5.39, 8.342, 5.775], [2.246, 3.444, 5.859], [2.34, 6.485, 7.843], [3.824, 7.622, 11.006], [8.951, 5.313, 10.511], [8.806, 6.169, 15.189], [1.194, 2.421, 5.141], [0.856, 8.887, 6.357], [7.719, 4.418, 10.018], [4.861, 2.137, 6.473], [2.404, 6.354, 6.214], [0.125, 1.775, 7.466], [9.677, 9.213, 10.472], [1.341, 10.381, 5.92], [5.27, 7.155, 8.09], [6.27, 3.005, 6.485], [5.158, 4.375, 8.334], [3.87, 3.93, 10.295], [1.936, 1.536, 11.176], [3.21, 8.329, 12.355], [3.773, 2.955, 5.566], [7.704, 4.504, 8.369], [9.733, 7.208, 12.399], [0.925, 5.172, 11.29], [3.962, 6.274, 5.845], [1.108, 8.76, 7.955], [2.536, 7.777, 10.06], [6.443, 4.4, 7.338], [5.823, 9.786, 6.388], [7.312, 9.922, 5.8], [7.638, 0.33, 10.234], [1.628, 7.661, 5.619], [4.906, 4.741, 11.29], [7.009, 1.666, 10.839], [0.986, 2.712, 8.446], [5.941, 8.342, 8.946], [6.418, 5.698, 6.346], [5.719, 9.681, 8.017], [2.077, 10.418, 11.091], [1.585, 5.768, 13.869], [4.353, 1.982, 8.024], [0.433, 1.247, 5.963], [5.031, 0.62, 5.915], [8.786, 10.09, 6.352], [9.781, 8.799, 12.086], [5.08, 8.39, 10.333], [3.324, 1.975, 11.823], [1.553, 7.498, 8.856], [9.752, 8.802, 6.089], [9.444, 0.815, 5.5], [1.853, 4.984, 5.524], [10.454, 2.46, 13.485], [10.476, 5.245, 9.979], [2.325, 2.665, 15.494], [8.534, 9.58, 12.78], [9.101, 1.596, 13.713], [2.206, 9.662, 12.504], [6.578, 1.311, 12.391], [0.121, 3.906, 9.093], [8.699, 10.322, 7.968], [7.521, 8.332, 9.285], [6.361, 5.057, 10.61], [4.195, 6.164, 11.527], [0.234, 6.664, 9.262], [1.728, 1.961, 9.643], [2.088, 3.343, 7.458], [3.759, 6.911, 15.317], [8.459, 9.674, 9.464], [4.67, 3.068, 9.178], [5.693, 2.165, 10.063], [3.119, 10.404, 13.622], [5.295, 6.881, 6.488], [2.007, 4.125, 16.241], [7.794, 0.592, 23.855], [7.465, 9.342, 22.041], [1.943, 4.27, 18.358], [4.67, 2.094, 13.211], [5.923, 7.557, 20.285], [10.234, 0.597, 23.804], [4.937, 9.348, 21.845], [8.49, 7.0, 20.051], [9.894, 5.604, 19.799], [1.103, 4.092, 22.33], [2.542, 4.091, 23.857], [4.984, 7.596, 23.803], [8.939, 5.842, 23.43], [5.384, 5.561, 18.117], [7.793, 4.092, 23.859], [2.216, 2.342, 22.042], [5.14, 2.361, 19.588], [2.189, 0.966, 18.51], [3.289, 3.06, 19.098], [1.081, 7.888, 17.884], [0.108, 5.497, 17.869], [2.543, 0.591, 23.856], [6.059, 7.986, 13.495], [0.765, 2.528, 18.167], [7.407, 9.072, 19.057], [7.466, 2.343, 22.043], [3.688, 5.841, 23.431], [3.689, 9.34, 23.43], [6.353, 4.093, 22.332], [8.067, 10.153, 15.414], [6.728, 5.894, 19.638], [5.466, 9.494, 19.564], [2.215, 9.342, 22.042], [1.026, 4.322, 20.171], [0.566, 7.601, 19.902], [6.185, 4.038, 20.207], [5.691, 2.659, 17.62], [1.144, 0.886, 20.22], [0.962, 2.212, 14.745], [6.442, 7.691, 16.491], [9.111, 0.482, 19.552], [9.994, 2.184, 19.766], [1.102, 0.592, 22.331], [8.939, 2.342, 23.432], [10.234, 4.097, 23.8], [10.188, 2.349, 21.846], [1.628, 9.713, 17.872], [7.794, 7.592, 23.856], [1.103, 7.592, 22.328], [8.939, 9.342, 23.431], [2.543, 7.59, 23.854], [10.187, 9.351, 21.845], [10.187, 5.851, 21.845], [9.252, 8.984, 19.849], [8.894, 3.915, 19.778], [6.225, 0.766, 20.269], [7.694, 9.121, 17.042], [2.216, 5.84, 22.042], [4.551, 7.166, 17.218], [6.353, 7.592, 22.33], [7.834, 5.61, 17.873], [6.352, 0.591, 22.33], [6.158, 10.38, 17.497], [7.466, 5.841, 22.044], [10.234, 7.597, 23.801], [2.93, 1.573, 16.571], [3.688, 2.341, 23.432], [4.938, 2.348, 21.848], [4.983, 4.096, 23.803], [4.984, 0.594, 23.802], [4.937, 5.851, 21.847], [8.012, 2.928, 10.632], [6.861, 6.57, 14.63], [5.98, 4.881, 15.494], [3.525, 2.978, 14.511], [6.513, 4.193, 17.003], [4.178, 9.467, 16.153], [0.679, 1.983, 12.104], [5.596, 0.95, 14.803], [2.155, 6.06, 15.564], [9.123, 5.167, 16.638], [4.356, 8.761, 14.223], [7.809, 0.374, 13.793], [9.98, 4.008, 13.402], [4.837, 0.6, 16.442], [9.595, 8.547, 17.839], [0.677, 9.262, 12.83], [4.1, 8.385, 18.607], [8.271, 3.633, 16.445], [4.094, 0.581, 18.946], [1.01, 7.339, 15.949], [2.623, 6.228, 17.69], [5.239, 3.893, 12.606], [0.131, 5.633, 12.852]]}, "structure_after_r2SCAN": {"cell_angstrom": [10.5, 10.5, 29.0], "elements": "O Si O Si O O O Si Si Si Si O O O O O O O Si O O O O O O O O Si Si O O O Si Si Si Si O O O O O Si O Si Si O O Si O O O Si Si Si O O Si O O O O O O O O O O Si Si O O Si O O O Hf Hf O O O O Hf Hf O O Hf O O O Hf Hf O Hf O O O O O O Hf Hf Hf O Hf Hf O O O O O O O O O Hf Hf Hf O O O O Hf Hf O O O Hf O O Hf O Hf Hf O Hf O O O O Hf O O O O O In O O Ti O O O Ti Ti In Ti O Ti O O O O O O O O Ti", "tags": "00011100100010000111001100100010110000110000111000011111110011111011111012211122112222122111112111222211121111111112222122222211112121212212222211111111111111111111111", "positions_angstrom": [[5.39, 8.342, 5.775], [2.246, 3.444, 5.859], [2.34, 6.485, 7.843], [3.811, 7.783, 11.008], [8.947, 5.295, 10.482], [8.568, 6.775, 15.384], [1.194, 2.421, 5.141], [0.856, 8.887, 6.357], [7.692, 4.436, 10.013], [4.861, 2.137, 6.473], [2.404, 6.354, 6.214], [0.125, 1.775, 7.466], [9.583, 9.185, 10.45], [1.341, 10.381, 5.92], [5.27, 7.155, 8.09], [6.27, 3.005, 6.485], [5.158, 4.375, 8.334], [3.866, 3.984, 10.315], [1.857, 1.656, 11.279], [3.288, 8.636, 12.29], [3.773, 2.955, 5.566], [7.704, 4.504, 8.369], [9.214, 7.12, 12.338], [0.865, 5.288, 11.354], [3.962, 6.274, 5.845], [1.108, 8.76, 7.955], [2.523, 7.871, 10.05], [6.443, 4.4, 7.338], [5.823, 9.786, 6.388], [7.312, 9.922, 5.8], [7.572, 0.347, 10.261], [1.628, 7.661, 5.619], [4.884, 4.886, 11.259], [6.929, 1.687, 10.885], [0.986, 2.712, 8.446], [5.941, 8.342, 8.946], [6.418, 5.698, 6.346], [5.719, 9.681, 8.017], [1.655, 10.556, 11.264], [1.181, 6.102, 14.062], [4.353, 1.982, 8.024], [0.433, 1.247, 5.963], [5.031, 0.62, 5.915], [8.786, 10.09, 6.352], [9.6, 8.654, 12.012], [5.096, 8.472, 10.319], [3.322, 1.878, 11.91], [1.553, 7.498, 8.856], [9.752, 8.802, 6.089], [9.444, 0.815, 5.5], [1.853, 4.984, 5.524], [10.347, 2.73, 13.518], [10.48, 5.244, 9.995], [2.112, 3.21, 15.558], [8.582, 9.609, 12.826], [9.124, 1.681, 13.61], [1.936, 9.602, 12.529], [6.515, 1.406, 12.466], [0.121, 3.906, 9.093], [8.699, 10.322, 7.968], [7.513, 8.328, 9.258], [6.34, 5.132, 10.564], [4.173, 6.309, 11.508], [0.243, 6.658, 9.262], [1.737, 2.027, 9.701], [2.088, 3.343, 7.458], [3.508, 7.422, 15.385], [8.395, 9.701, 9.456], [4.642, 3.082, 9.189], [5.609, 2.161, 10.109], [2.4, 10.345, 13.871], [5.295, 6.881, 6.488], [1.874, 4.657, 16.352], [7.552, 1.264, 24.024], [7.224, 10.014, 22.211], [1.695, 4.898, 18.478], [4.514, 2.44, 13.316], [5.717, 8.218, 20.47], [9.993, 1.269, 23.974], [4.696, 10.02, 22.015], [8.254, 7.666, 20.195], [9.686, 6.288, 19.969], [0.862, 4.764, 22.5], [2.302, 4.763, 24.026], [4.743, 8.269, 23.973], [8.698, 6.514, 23.6], [5.149, 6.251, 18.29], [7.552, 4.764, 24.029], [1.975, 3.014, 22.212], [4.893, 3.023, 19.735], [1.923, 1.63, 18.676], [3.024, 3.674, 19.228], [0.793, 8.551, 17.979], [-0.122, 6.144, 18.02], [2.302, 1.263, 24.026], [5.958, 8.766, 13.74], [0.496, 3.183, 18.314], [7.144, 9.756, 19.196], [7.224, 3.016, 22.213], [3.447, 6.514, 23.601], [3.448, 10.013, 23.6], [6.112, 4.766, 22.501], [7.801, 10.602, 15.422], [6.484, 6.543, 19.802], [5.202, 10.117, 19.761], [1.974, 10.014, 22.212], [0.811, 4.99, 20.324], [0.316, 8.265, 20.015], [5.928, 4.691, 20.381], [5.483, 3.377, 17.838], [0.911, 1.565, 20.387], [0.725, 2.7, 14.886], [6.182, 8.32, 16.67], [8.868, 1.161, 19.73], [9.745, 2.864, 19.938], [0.861, 1.264, 22.501], [8.698, 3.015, 23.602], [9.993, 4.77, 23.97], [9.947, 3.021, 22.016], [1.354, 10.376, 18.04], [7.553, 8.264, 24.026], [0.862, 8.264, 22.498], [8.698, 10.014, 23.6], [2.302, 8.263, 24.024], [9.946, 10.023, 22.014], [9.946, 6.523, 22.015], [8.99, 9.649, 19.998], [8.666, 4.606, 19.95], [5.938, 1.416, 20.429], [7.418, 9.758, 17.172], [1.974, 6.513, 22.212], [4.236, 7.802, 17.366], [6.112, 8.264, 22.5], [7.59, 6.266, 18.027], [6.111, 1.264, 22.5], [5.888, 11.017, 17.556], [7.225, 6.513, 22.214], [9.993, 8.269, 23.971], [2.687, 2.141, 16.677], [3.447, 3.013, 23.602], [4.697, 3.02, 22.018], [4.742, 4.768, 23.973], [4.743, 1.266, 23.972], [4.696, 6.523, 22.016], [7.929, 2.946, 10.644], [6.646, 7.217, 14.81], [5.726, 5.537, 15.634], [3.22, 3.394, 14.425], [6.272, 4.877, 17.166], [3.821, 9.832, 16.401], [0.735, 2.377, 12.198], [4.974, 1.23, 14.909], [1.889, 6.636, 15.655], [8.881, 5.779, 16.819], [4.125, 9.321, 14.368], [7.815, 0.461, 13.692], [9.701, 4.211, 13.362], [4.401, 0.994, 16.638], [9.33, 9.223, 17.973], [0.61, 8.701, 12.615], [3.862, 8.966, 18.831], [8.003, 4.257, 16.621], [3.848, 1.202, 19.016], [0.789, 7.962, 16.054], [2.365, 6.84, 17.784], [5.216, 4.13, 12.631], [-0.084, 5.789, 12.835]]}, "run_times": ["melt and quench of 2 cells with the learned potential PET-MAD, 64 runs (167 atoms): 2,274 to 6,223 s each on 4 vCPUs (AMD EPYC, Intel Xeon).", "r²SCAN relaxation, 128 runs (167 atoms): 106 to 886 s each on 16 vCPUs (AMD EPYC, Intel Xeon).", "HSE06 single point, 4 runs (167 atoms): 436 to 831 s each on 16 vCPUs (AMD EPYC, Intel Xeon)."]}